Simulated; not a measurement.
{"formula": "C16H20CoN14S2", "space_group": "P-1", "property": "relaxed structure and formation energy", "method": {"name": "r²SCAN+rVV10", "program": "dft", "known_error": "On molecular and organic crystals with hydrogen in our tests, none with a Hubbard U, it put 14 formation energies 0.1 eV per atom below their measured enthalpies, and made volumes 5% too small, on average. Its competing phases and elements may have used one too. Put on one zero, their energies agreed within 0.13 meV per atom in nine of ten, but about one magnetic run in fifty ended in another state."}, "notes": ["The hull is built from a list of measured and predicted phases of these elements, in the same method. Most of those were relaxed by a learned potential and then loosely by DFT, which in a few left the potential's cell as it was.", "In our tests the cohesive energies of 22 transition metals missed by 0.4 eV per atom on average, and a compound carries its elements' errors in proportion.", "The formation energy leaves out zero-point energy, which matters with so much hydrogen.", "An organic compound can lie far above the hull and still keep, since its bonds change only over high barriers.", "The groups are judged by their atoms' distances, and leave out bonds to metals.", "A label such as C1 counts that element's sites, in the structure's order.", "Our list of phases has no other structure of this formula, so none was compared.", "Without a U, the gap in r²SCAN+rVV10 of a compound with moments on an open d shell can be several times too narrow.", "r²SCAN+rVV10 can choose the wrong magnetic order, or give one to a crystal that really has none."], "caution": "Some of these results are doubtful; see the notes after them.", "structure": {"cell": {"a": 7.621, "b": 8.344, "c": 9.677, "alpha": 77.61, "beta": 72.36, "gamma": 67.26}, "sites": [["Co", "1a", 0, 0, 0], ["C", "2i", 0.1395, 0.3248, 0.8618], ["C", "2i", 0.168, 0.0296, 0.2464], ["C", "2i", 0.1742, 0.1763, 0.6977], ["C", "2i", 0.2267, 0.4906, 0.4013], ["C", "2i", 0.3408, 0.69, 0.8479], ["C", "2i", 0.3516, 0.3383, 0.4877], ["C", "2i", 0.3507, 0.5466, 0.2577], ["C", "2i", 0.4632, 0.7916, 0.9624], ["N", "2i", 0.082, 0.0702, 0.1543], ["N", "2i", 0.1041, 0.1859, 0.8404], ["N", "2i", 0.2255, 0.4013, 0.741], ["N", "2i", 0.2469, 0.3044, 0.6374], ["N", "2i", 0.2915, 0.8144, 0.9323], ["N", "2i", 0.3865, 0.339, 0.0976], ["N", "2i", 0.4678, 0.4022, 0.1702], ["H", "2i", 0.1076, 0.365, 0.9682], ["H", "2i", 0.1157, 0.4535, 0.3798], ["H", "2i", 0.1529, 0.6038, 0.4633], ["H", "2i", 0.1729, 0.0825, 0.6368], ["H", "2i", 0.2448, 0.6631, 0.8009], ["H", "2i", 0.2571, 0.6481, 0.1938], ["H", "2i", 0.4015, 0.2181, 0.4372], ["H", "2i", 0.4535, 0.5971, 0.2755], ["H", "2i", 0.4806, 0.362, 0.4932], ["H", "2i", 0.4757, 0.8696, 0.0322], ["S", "2i", 0.2912, 0.9674, 0.37]], "relaxed_in": "r²SCAN+rVV10", "before_relaxation": {"source": "a measured one from the Crystallography Open Database", "space_group": "P-1", "cell": {"a": 7.875, "b": 8.6, "c": 9.669, "alpha": 77.42, "beta": 72.28, "gamma": 67.07}, "sites": [["Co", "1a", 0, 0, 0], ["C", "2i", 0.136, 0.3185, 0.8693], ["C", "2i", 0.1661, 0.0234, 0.254], ["C", "2i", 0.1719, 0.1803, 0.7016], ["C", "2i", 0.2339, 0.4848, 0.4064], ["C", "2i", 0.3374, 0.6917, 0.8447], ["C", "2i", 0.3489, 0.3354, 0.4935], ["C", "2i", 0.3589, 0.5375, 0.2643], ["C", "2i", 0.4516, 0.7926, 0.9582], ["N", "2i", 0.0824, 0.0568, 0.1648], ["N", "2i", 0.1011, 0.186, 0.8445], ["N", "2i", 0.2191, 0.3952, 0.7506], ["N", "2i", 0.2426, 0.3023, 0.6436], ["N", "2i", 0.2848, 0.8137, 0.9301], ["N", "2i", 0.3995, 0.3336, 0.1021], ["N", "2i", 0.4769, 0.3962, 0.1752], ["H", "2i", 0.1041, 0.3522, 0.9617], ["H", "2i", 0.1385, 0.4553, 0.3845], ["H", "2i", 0.1685, 0.5798, 0.4642], ["H", "2i", 0.1716, 0.1012, 0.6497], ["H", "2i", 0.2558, 0.671, 0.8048], ["H", "2i", 0.2788, 0.6274, 0.2077], ["H", "2i", 0.3923, 0.235, 0.4441], ["H", "2i", 0.4413, 0.5829, 0.2869], ["H", "2i", 0.4603, 0.3559, 0.4966], ["H", "2i", 0.4608, 0.8615, 0.0156], ["S", "2i", 0.2901, 0.9675, 0.3744]]}}, "values": {"formation_energy_eV_per_atom": -0.015, "energy_above_hull_meV_per_atom": 216, "cohesive_energy_eV_per_atom": 4.7, "band_gap_eV": 1.53, "gap_is_direct": false, "least_direct_gap_eV": 1.54, "density_g_per_cm3": 1.64, "volume_Å3_per_atom": 10.14, "magnetic_order": "ferromagnetic", "kind_of_order_is_decided_in_this_method": false, "net_moment_μB_per_formula_unit": 3.0, "covalent_groups_of_non_metals_per_formula_unit": {"C7H10N6": 2, "CNS": 2}, "dimensions_of_bonding": 1, "is_polar": false, "nearest_neighbours_Å": {"C–H": 1.08, "C–N": 1.18, "C–S": 1.62, "Co–N": 2.05}, "neighbours": {"Co": "6 N (2 at 2.05, 2 at 2.15 and 2 at 2.16 Å) [CoN₆ octahedron, angles 86 to 94°]", "C1, C3, C5 and C8": "1 H at 1.08 Å and 2 N at 1.32 to 1.36 Å (N–C–N 109 to 114°)", "C2": "1 N at 1.18 Å and 1 S at 1.62 Å (N–C–S 178°)", "C4": "2 H at 1.09 Å (109° apart) and 2 C at 1.52 Å (C–C–C 112°)", "C6 and C7": "2 H at 1.09 Å (108 to 109° apart), 1 N at 1.45 Å and 1 C at 1.52 Å (N–C–C 112 to 113°)", "N1": "1 C at 1.18 Å and 1 Co at 2.05 Å (C–N–Co 149°)", "N2 and N5": "2 C at 1.33 to 1.36 Å (104° apart) and 1 Co at 2.15 to 2.16 Å", "N3 and N6": "1 C at 1.32 Å and 1 N at 1.35 Å (C–N–N 103°)", "N4 and N7": "2 C at 1.34 to 1.45 Å and 1 N at 1.35 Å", "H1, H2, H3, H4, H5, H6, H7, H8, H9 and H10": "1 C at 1.08 to 1.09 Å", "S": "1 C at 1.62 Å"}, "lowest_mixture_of_other_formulas": [{"formula": "C3H6N6", "space_group": "P2_1/c", "share_of_atoms": 0.55, "formation_energy_eV_per_atom": -0.23}, {"formula": "C", "share_of_atoms": 0.192}, {"formula": "(NH4)2S", "space_group": "Fm-3m", "share_of_atoms": 0.138, "formation_energy_eV_per_atom": -0.377, "structure_is_from": "OQMD"}, {"formula": "NH3", "space_group": "P2_13", "share_of_atoms": 0.075, "formation_energy_eV_per_atom": -0.365, "structure_is_from": "the Materials Project"}, {"formula": "Co3S4", "space_group": "Fd-3m", "share_of_atoms": 0.044, "formation_energy_eV_per_atom": -0.559, "structure_is_from": "the Materials Project"}], "energy_above_that_mixture_meV_per_atom": 216}, "measured": ["Measured at an unlisted temperature: a = 7.875 Å, b = 8.600 Å, c = 9.669 Å, α = 77.42°, β = 72.28° and γ = 67.07° (New Journal of Chemistry, 2002; COD 7050989). The relaxed volume is 5.8% smaller. In the measured cell, the relaxed fractional coordinates put every atom but H within 0.14 Å of its measured place, and every H within 0.26 Å. A measured place of H is often rough, above all where it was found with X-rays, which hardly see H and put it too near the atom that it is bonded to."], "notes_on_the_results": {"notes": ["DFT reaches this structure both by itself and after a learned potential has taken the relaxation's first steps. No distortion of lower symmetry was looked for, except any that an order of spins or orbitals brings, so the crystal may be unstable against one.", "Its volume ends 6% smaller than in the measured structure from which it began. The calculation leaves out thermal and zero-point expansion.", "The strongest bonds, judged by their lengths, form chains, and the shortest contact between those is H–H at 2.27 Å. Between atoms other than H it is N–N at 3.21 Å.", "The formation energy is relative to ferromagnetic fcc Co (lower in r²SCAN+rVV10 than its usual form), graphite, N₂ molecules, H₂ molecules and orthorhombic S₈.", "The magnetic order is undecided, since the lowest states are too close to rank with confidence. The spins lie 7.6 Å or more apart and hardly couple, so they would be paramagnetic at all but the lowest temperatures.", "The band gap is indirect, from the zone-boundary point k = (0, 0, 0.5) to the zone-boundary point k = (0.5, 0, 0.5). Both edges of the gap belong to the minority spin. The least direct gap within one spin lies at the zone-boundary point k = (0.5, 0, 0.5). Here k is in the reciprocal axes of the conventional cell."]}, "run_times": {"relaxation_and_ground_state": ["The learned potential PET-OMat, first guess at the structure, which DFT may not use (53 atoms): 30 s on 4 vCPUs (AMD EPYC).", "r²SCAN+rVV10 single point, 17 runs: from 8 s (53 atoms, 12 k-points, light settings) to 24 s (53 atoms, 18 k-points, spin-polarised) on 16 vCPUs (AMD EPYC), summing to 4.6 min.", "r²SCAN+rVV10 relaxation, 5 runs (spin-polarised): from 48 s (53 atoms, 12 k-points, 12 steps) to 2.6 min (53 atoms, 36 k-points, 16 steps) on 16 vCPUs (AMD EPYC), summing to 7.4 min.", "r²SCAN+rVV10 single point with band energies, 2 runs (53 atoms, 80 k-points, spin-polarised): 51 s (bands at 14 k-points) and 61 s (bands at 94 k-points) on 16 vCPUs (AMD EPYC).", "Together these used 3.7 vCPU-hours."]}}